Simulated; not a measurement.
{"formula": "As5Te7I", "space_group": "Cm", "property": "band gap under pressure", "method": {"name": "r²SCAN+rVV10, from cells of slightly less and more volume with the shape and atoms relaxed, at 0 K", "program": "dft", "known_error": "In our tests of r²SCAN on nine mostly stiff crystals without moments, the gap's dE/d ln V was on average 1.0 eV from the measured one and its dE/dP 7 meV per GPa, though a soft crystal's error per GPa can be many times that."}, "notes": ["Its molecules, chains or layers are only weakly bound to one another, so the modulus, and any slope per GPa, is rough.", "The slopes leave out spin–orbit coupling, which can change them."], "caution": "Some of these results are doubtful; see the notes after them.", "values": {"gap_slope_with_pressure_meV_per_GPa": 48.3, "gap_slope_with_log_volume_eV": -0.95, "least_direct_gap_slope_with_log_volume_eV": 0.89, "hydrostatic_bulk_modulus_GPa": 19.7}, "structure": {"cell": {"a": 14.602, "b": 3.984, "c": 14.404, "beta": 109.48}, "sites": [["As", "2a", 0, 0, 0], ["As", "2a", 0.0383, 0, 0.6251], ["As", "2a", 0.302, 0, 0.7435], ["As", "2a", 0.3541, 0, 0.4149], ["As", "2a", 0.6852, 0, 0.2019], ["Te", "2a", 0.1586, 0, 0.3325], ["Te", "2a", 0.1926, 0, 0.0582], ["Te", "2a", 0.4688, 0, 0.1126], ["Te", "2a", 0.5749, 0, 0.5161], ["Te", "2a", 0.7642, 0, 0.8511], ["Te", "2a", 0.8462, 0, 0.5616], ["Te", "2a", 0.8826, 0, 0.2886], ["I", "2a", 0.4969, 0, 0.8095]], "relaxed_in": "r²SCAN+rVV10", "starting_structure": "a calculated one from the Materials Project"}, "ground_state": {"method": "r²SCAN+rVV10", "program": "dft", "energy_above_hull_meV_per_atom": 29, "band_gap_eV": 0.35, "band_gap_with_spin_orbit_eV": 0.34, "magnetic_order": "none"}, "notes_on_the_results": {"notes": ["With 1% less and more volume (steps of 0.01 in ln V), and the shape and atoms relaxed, the pressure changes by +0.21 and −0.19 GPa, which is a bulk modulus of 19.7 GPa. Each 1% of volume changes a by 0.45%, b by 0.06% and c by 0.52%, and the angles too.", "The r²SCAN+rVV10 gap changes by +10 meV when squeezed and by −9 meV when stretched, so dE/d ln V is −0.95 eV and dE/dP is 48.3 meV per GPa.", "The least direct gap changes by −9 meV when squeezed and by +9 meV when stretched, so its dE/d ln V is 0.89 eV and its dE/dP is −45.3 meV per GPa.", "A slope of under 1 eV in the volume is within the method's error, so even its sign is unsure.", "The remaining notes are on the crystal's structure and ground state.", "Another structure of this formula, one from the Materials Project in space group Cm too but with its atoms arranged differently, lies 16 meV per atom below the crystal.", "In r²SCAN+rVV10, a gap as narrow as this crystal's is often half the real one, or less."]}, "run_times": {"this_property": ["r²SCAN+rVV10 relaxation in a fixed cell, 9 runs (13 atoms, 135 k-points): from 22 s (1 step) to 92 s (7 steps) on 16 vCPUs (AMD EPYC), summing to 8.3 min.", "r²SCAN+rVV10 single point with band energies, 3 runs (13 atoms, 80 k-points, bands at 43 k-points): 14 to 21 s each on 16 vCPUs (AMD EPYC), summing to 55 s.", "Together these used 2.5 vCPU-hours."]}}